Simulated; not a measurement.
{"formula": "Ba3Bi", "space_group": "P2_1/m", "property": "Bader charges", "method": {"name": "r²SCAN+rVV10, with Bader's analysis of the density", "program": "our DFT code", "known_error": "In our tests on over 100 crystals, our DFT code's and VASP's mean charges of an element differed by 0.01 e in the median, and by about 0.3 e at most, in perchlorates, where our DFT code's match a calculation with all the electrons."}, "notes": ["Sites are numbered by element in the order of the structure's list, and are given only where an element's atoms differ by 0.05 e or more.", "A Bader charge is not an oxidation state: in a salt it's usually smaller, and in an alloy it also counts how the atoms share the space.", "Our own script averages the atoms' charges, and gives any maximum of the density on a bond between two like atoms of a non-metal or metalloid to those atoms.", "The values leave out spin–orbit coupling."], "caution": "Some of these results are doubtful; see the notes after them.", "values": {"mean_charges_e": null}, "structure": {"cell": {"a": 7.819, "b": 4.787, "c": 11.408, "beta": 99.28}, "sites": [["Ba", "2e", 0.0591, 0.25, 0.3322], ["Ba", "2e", 0.5841, 0.25, 0.3396], ["Ba", "2e", 0.7325, 0.25, 0.9388], ["Bi", "2e", 0.2227, 0.25, 0.8339]], "relaxed_in": "r²SCAN+rVV10", "starting_structure": "a calculated one from the Alexandria database"}, "ground_state": {"method": "r²SCAN+rVV10", "program": "our DFT code", "energy_above_hull_meV_per_atom": 90, "magnetic_order": "ferromagnetic", "kind_of_order_is_decided_in_this_method": false}, "notes_on_the_results": {"notes": ["A run for this analysis departs from the ground state's: a moment differs by 1.47 μB. So one of the two isn't converged, or they are in different states. For that reason its figures, which follow, don't count as the crystal's values.", "Bader charges, in e, as each element's mean: Ba +0.64 and Bi −1.92.", "Where an element's atoms differ, their charges by site are: Ba1 +0.47, Ba2 +0.36 and Ba3 +1.09.", "The atoms' regions have mean volumes, in Å³, of: Ba 49.1 and Bi 63.4.", "The remaining notes are on the crystal's structure and ground state.", "DFT often gives a metal weak moments that the real one lacks, so this one's may not be real."]}, "run_times": {"this_property": ["Our DFT code, r²SCAN+rVV10 single point with Bader charges (8 atoms, 240 k-points, spin-polarised): 12 min on 16 vCPUs (Intel Xeon)."]}}